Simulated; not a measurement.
{"formula": "AgTeI3", "space_group": "P1", "property": "electric field gradients and quadrupole couplings", "method": {"name": "r²SCAN+rVV10", "program": "dft", "known_error": "In our tests on 74 crystals, 83 quadrupole couplings of various elements lay typically 10% from the measured ones, and within 25% four times in five, though small ones can be far off."}, "notes": ["The gradients are for atoms at rest. Vzz is the tensor's principal value of largest size. A coupling is the size of eQVzz/h, for the isotope's tabulated quadrupole moment Q (Stone, IAEA, INDC(NDS)-0833, 2021). A site's number counts its element's sites in the structure's order.", "Spin–orbit coupling is left out, which can move the gradients at and beside Te and I. In our tests it moved some heavy elements' by next to nothing, and Bi's in Bi₂Se₃ by over half.", "The remaining notes are on the crystal's structure and ground state.", "r²SCAN+rVV10 puts Cu's and Ag's filled d levels too high, so such a compound's gap is typically 1 to 2 eV too narrow, and can close."], "caution": "The crystal's structure or ground state is in some doubt; see the notes after the results.", "structure": {"cell": {"a": 4.454, "b": 8.627, "c": 10.272, "alpha": 99.58, "beta": 97.64, "gamma": 93.19}, "sites": [["Ag", "1a", 0, 0, 0], ["Ag", "1a", 0.2583, 0.8609, 0.7553], ["Te", "1a", 0.4257, 0.456, 0.3747], ["Te", "1a", 1.1027, 0.274, 0.5246], ["I", "1a", 0.2021, 0.3278, 0.0964], ["I", "1a", 0.5571, 0.5839, 0.6748], ["I", "1a", 0.4805, 0.8006, 0.0228], ["I", "1a", 0.7867, 0.0558, 0.3157], ["I", "1a", 0.8077, 0.0704, 0.7303], ["I", "1a", 1.1096, 0.7242, 0.3574]], "relaxed_in": "r²SCAN+rVV10", "starting_structure": "a calculated one from the Alexandria database"}, "values": {"sites": {"Ag1": {"Vzz_1e21_V_per_m2": 4.83, "asymmetry": 0.3}, "Ag2": {"Vzz_1e21_V_per_m2": -6.7, "asymmetry": 0.42}, "Te1": {"Vzz_1e21_V_per_m2": -43.3, "asymmetry": 0.56}, "Te2": {"Vzz_1e21_V_per_m2": -100, "asymmetry": 0.21}, "I1": {"Vzz_1e21_V_per_m2": 71.3, "asymmetry": 0.34, "Vzz_axis": "towards a neighbouring Te", "isotope": "127I", "quadrupole_coupling_size_MHz": 1186, "highest_NQR_line_MHz": 348}, "I2": {"Vzz_1e21_V_per_m2": 44.7, "asymmetry": 0.12, "Vzz_axis": "at 55° to its shortest bond (to Ag)", "isotope": "127I", "quadrupole_coupling_size_MHz": 744, "highest_NQR_line_MHz": 223}, "I3": {"Vzz_1e21_V_per_m2": 13.1, "asymmetry": 0.51, "Vzz_axis": "at 36° to its shortest bond (to Ag)", "isotope": "127I", "quadrupole_coupling_size_MHz": 218, "highest_NQR_line_MHz": 62.4}, "I4": {"Vzz_1e21_V_per_m2": 81.5, "asymmetry": 0.3, "Vzz_axis": "towards a neighbouring Te", "isotope": "127I", "quadrupole_coupling_size_MHz": 1356, "highest_NQR_line_MHz": 400}, "I5": {"Vzz_1e21_V_per_m2": -24.4, "asymmetry": 0.69, "Vzz_axis": "at 73° to its shortest bond (to Ag)", "isotope": "127I", "quadrupole_coupling_size_MHz": 405, "highest_NQR_line_MHz": 113}, "I6": {"Vzz_1e21_V_per_m2": 108, "asymmetry": 0.1, "Vzz_axis": "towards a neighbouring Te", "isotope": "127I", "quadrupole_coupling_size_MHz": 1796, "highest_NQR_line_MHz": 538}}}, "ground_state": {"method": "r²SCAN+rVV10", "program": "dft", "energy_above_hull_meV_per_atom": 57, "magnetic_order": "none"}, "notes_on_the_results": {"notes": ["By Löwdin's projections, I1's p orbital along the axis of Vzz holds 1.41 electrons, and the two across it 1.91 each on average; I4's p orbital along the axis of Vzz holds 1.31 electrons, and the two across it 1.88 each on average; I6's p orbital along the axis of Vzz holds 1.21 electrons, and the two across it 1.93 each on average. These counts move charge from anions to cations, so they compare only between sites with like neighbours, and to about 0.03 electron. In our tests such counts followed large changes of a gradient, but not always those of about 10%.", "The remaining notes are on the crystal's structure and ground state.", "The crystal's relaxation moved far from the starting structure."]}, "run_times": {"this_property": ["r²SCAN+rVV10 single point with electric field gradients (10 atoms, 108 k-points): 18 s on 16 vCPUs (AMD EPYC).", "r²SCAN+rVV10 single point (10 atoms, 108 k-points): 19 s on 16 vCPUs (AMD EPYC).", "Together these used 9.9 vCPU-minutes."]}}